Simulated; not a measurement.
{"formula": "AgTaF6", "space_group": "P4_2/mcm", "property": "lattice thermal conductivity", "of": {"temperature_K": 300}, "method": {"name": "harmonic phonons by finite displacements in r²SCAN", "program": "Our DFT code for the forces and phonopy 4.13 for the interpolation, with our own scripts for the force constants and sums", "known_error": "In our tests of r²SCAN, 11 of 136 crystals with a measured structure had an imaginary mode, and in 7 crystals whose lowest mode was at 20i to 73i cm⁻¹, VASP's lay within 9 cm⁻¹ of it."}, "notes": ["The values leave out spin–orbit coupling.", "The remaining notes are on the crystal's structure and ground state.", "r²SCAN puts Cu's and Ag's filled d levels too high, so such a compound's gap is typically 1 to 2 eV too narrow, and can close.", "With spin–orbit coupling a gap in r²SCAN is usually too narrow, so it needn't be nearer the real one than the gap without."], "caution": "Some of these results are doubtful; see the notes after them.", "values": {"conductivity_W_per_m_K": null}, "structure": {"cell": {"a": 5.009, "c": 9.374}, "sites": [["Ag", "2b", 0, 0, 0.25], ["Ta", "2c", 0.5, 0.5, 0], ["F", "4i", 0.2303, 0.2303, 0], ["F", "8o", 0.308, 0.308, 0.3574]], "relaxed_in": "r²SCAN", "starting_structure": "a measured one from the Crystallography Open Database"}, "ground_state": {"method": "r²SCAN", "program": "our DFT code", "energy_above_hull_meV_per_atom": 0, "magnetic_order": "none"}, "notes_on_the_results": {"notes": ["No conductivity was calculated, since the Boltzmann equation needs every phonon to be real.", "There are imaginary modes at 4 of the 6 wavevectors that were calculated. The lowest calculated mode is 41i cm⁻¹ at M. It has 99% of its kinetic energy on F. F moves furthest. So the crystal would distort at 0 K, unless zero-point motion prevents it. Heat can make such a structure stable, which harmonic phonons can't show."]}, "run_times": {"this_property": ["Our DFT code, r²SCAN single point, 11 runs (16 atoms, 64 k-points): 12 to 23 s each on 4 vCPUs (AMD EPYC), summing to 3.9 min.", "Our DFT code, r²SCAN single point, 28 runs (32 atoms, 32 k-points): 14 to 20 s each on 16 vCPUs (AMD EPYC), summing to 7.6 min.", "Our DFT code, r²SCAN DFPT permittivity and Born charges with their ground state (16 atoms, 75 k-points, further k-points of its own for the field's response): 15 s on 16 vCPUs (AMD EPYC).", "phonopy, phonon spectrum and thermal properties from given force constants (16 atoms): 3 s on 4 vCPUs (AMD EPYC).", "phonopy, phonon density of states from given force constants (16 atoms): 2 s on 4 vCPUs (AMD EPYC).", "Together these used 2.4 vCPU-hours."]}}